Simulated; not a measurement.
{"formula": "Sr3Au3Al", "space_group": "C2/m", "property": "plasma frequency and Fermi velocity", "method": {"name": "r²SCAN", "program": "The DFT code and BoltzTraP2 26.3.1", "known_error": "In our tests on 28 metals, its plasma frequencies missed the measured ones by 13% in the median and were mostly too high, most of all in the magnets Fe and FeSn, at 1.7 and 2.6 times the measured."}, "notes": ["BoltzTraP2 interpolated the bands from 3182 irreducible k-points. The sums over the Fermi surface are at 300 K, without spin–orbit coupling. The plasma frequency is Drude's, unscreened. All electrons are taken to have one mean free path λ, which isn't calculated. Correlations that make electrons heavier are left out."], "structure": {"cell": {"a": 11.846, "b": 4.455, "c": 15.591, "beta": 110.67}, "sites": [["Sr", "4i", 0.019, 0, 0.3848], ["Sr", "4i", 0.1019, 0, 0.921], ["Sr", "4i", 0.2431, 0, 0.2326], ["Au", "4i", 0.3549, 0, 0.4551], ["Au", "4i", 0.3876, 0, 0.9217], ["Au", "4i", 0.4522, 0, 0.7543], ["Al", "4i", 0.2602, 0, 0.5881]], "relaxed_in": "r²SCAN", "starting_structure": "a calculated one from the Alexandria database"}, "values": {"plasma_frequency_eV": 2.94, "rms_fermi_velocity_1e5_m_per_s": 3.85, "resistivity_times_mean_free_path_1e-16_ohm_m2": 24.5, "lowest_plasma_frequency_eV": 1.91, "highest_plasma_frequency_eV": 3.53, "resistivity_times_mean_free_path_along_best_axis_1e-16_ohm_m2": 17.2, "resistivity_times_mean_free_path_along_worst_axis_1e-16_ohm_m2": 49.8}, "ground_state": {"method": "r²SCAN", "program": "dft", "energy_above_hull_meV_per_atom": 29, "magnetic_order": "none"}, "notes_on_the_results": {"notes": ["The plasma frequency is 3.53 eV along b, 3.13 at 14° from the normal to the ab plane and 1.91 at 14° from a, with a root mean square of 2.94. On their own k-mesh, these sums have 0.61 states per eV and atom at the Fermi level.", "The resistivity times λ is 17.2 × 10⁻¹⁶ Ω m² along b, 22.5 at 13° from the normal to the ab plane and 49.8 at 13° from a, with a harmonic mean of 24.5."]}, "run_times": {"this_property": ["r²SCAN single point with band energies, 12 runs (14 atoms, 120 k-points): from 13 s (bands at 64 k-points) to 71 s (bands at 1,061 k-points) on 16 vCPUs (AMD EPYC), summing to 8.8 min.", "BoltzTraP2, band interpolation and Boltzmann transport, 4 runs (14 atoms, 8 bands): from 3 s (64 irreducible k-points) to 6 s (1,101 irreducible k-points) on 4 vCPUs (AMD EPYC), summing to 17 s.", "BoltzTraP2, band interpolation and Boltzmann transport (14 atoms, 8 bands, 3,182 irreducible k-points): 23 s on 32 vCPUs (Intel Xeon).", "Together these used 2.6 vCPU-hours."]}}